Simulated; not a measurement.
{"formula": "Ge2Te2Se", "space_group": "Cmc2_1", "property": "band gap", "method": {"name": "HSE06, without phonons or spin–orbit coupling, but for the values that name the coupling", "program": "dft", "known_error": "In our tests HSE06 closed several narrow gaps, of up to 0.3 eV, and an optical one of 0.75 eV. A zero can also be false where the real crystal has a lower symmetry."}, "notes": ["The calculation keeps the crystal's symmetry, so it could miss a gap that needs orbitals or charges to order, or atoms to pair."], "values": {"band_gap_eV": 0.0, "band_gap_with_spin_orbit_eV": 0.0}, "structure": {"cell": {"a": 3.92, "b": 23.054, "c": 5.788}, "sites": [["Ge", "4a", 0, 0.1079, 0], ["Ge", "4a", 0, 0.3074, 0.0554], ["Te", "4a", 0, 0.2969, 0.5755], ["Te", "4a", 0, 0.4825, 0.4944], ["Se", "4a", 0, 0.1164, 0.568]], "relaxed_in": "r²SCAN+rVV10", "starting_structure": "a calculated one from the Alexandria database"}, "ground_state": {"method": "r²SCAN+rVV10", "program": "dft", "energy_above_hull_meV_per_atom": 79, "band_gap_eV": 0.0, "band_gap_with_spin_orbit_eV": 0.0, "magnetic_order": "none"}, "notes_on_the_results": {"notes": ["When HSE06 is made self-consistent with spin–orbit coupling, there is still no gap."]}, "run_times": {"this_property": ["HSE06 single point with band energies (10 atoms, 100 k-points, bands at 12 k-points): 7.1 min on 16 vCPUs (Intel Xeon).", "r²SCAN+SOC single point with band energies (10 atoms, 120 k-points, with a search for the band edges over many further k-points): 49 s on 16 vCPUs (AMD EPYC).", "HSE06+SOC single point with band energies (10 atoms, 100 k-points, bands at 4 k-points): 1.9 h on 32 vCPUs (AMD EPYC).", "r²SCAN single point, 2 runs (10 atoms): 20 s (40 k-points) and 69 s (400 k-points) on 4 vCPUs (AMD EPYC).", "r²SCAN single point with band energies (10 atoms, 160 k-points, bands at 186 k-points): 26 s on 16 vCPUs (AMD EPYC).", "Together these used 62 vCPU-hours."]}}